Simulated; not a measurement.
{"formula": "Cu8Ge2As", "space_group": "Immm", "property": "optical response and colour of a metal", "method": {"name": "r²SCAN", "program": "dft", "known_error": "In our tests on 21 metals, its reflectance near 633 nm missed the measured one by 4 percentage points in the median, but by 19 to 28 in copper, TiN and AuAl₂, and in an earlier test by 38 in VN."}, "notes": ["The spectrum is that of independent particles, without local fields or spin–orbit coupling. The free electrons' damping isn't calculated, but taken as 0.1 eV. The transitions between bands are smeared by 0.1 eV, and their lifetimes, which would smooth peaks and dips, are left out.", "A reflectance is a flat surface's at normal incidence, and the colour is that of its mirror reflection in daylight. They and ε are means over polarisations. The film is free-standing and has that mean ε, and the sunlight is AM1.5G. The sphere is far smaller than the wavelength, and a value for a range is a mean over photon energy. The dip is the lowest clear local minimum from 390 to 750 nm, and its place is only rough.", "r²SCAN puts the filled d bands of Cu too high, so any transitions from them begin too low, in a true metal by some tenths of an eV.", "The lowest plasmon is taken as the first energy at which ε₁ rises through zero with an ε₂ under 2, or under 5 if that zero is sharp. The strongest peak of energy loss can lie far higher. Over 8 eV ε₁ often grazes zero, so the plasmon can be many eV wide, and another zero could have counted. Its energy hasn't been tested against measurement."], "values": {"unscreened_plasma_energy_of_free_electrons_eV": 5.91, "least_unscreened_plasma_energy_over_polarisations_eV": 5.19, "polarisation_of_plasmon_and_onset": "along a", "lowest_plasmon_eV": 15.06, "interband_onset_eV": null, "reflectance_percent": {"450 nm": 51, "550 nm": 40, "633 nm": 41, "650 nm": 44}, "permittivity_at_633_nm": {"ε1": -0.14, "ε2": 9.0}, "dip_in_reflectance": {"wavelength_nm": 590, "reflectance_percent": 39}, "interband_ε2": {"0.5 eV": 71, "0.75 eV": 46, "1 eV": 24, "1.25 eV": 16, "1.5 eV": 11, "2 eV": 8.9, "3 eV": 18, "5 eV": 6.8}, "plasmonic_quality_−ε1/ε2_at_633_nm": 0.02, "colour_CIELAB": {"L*": 70, "a*": 4, "b*": -11, "C*": 11}, "sunlight_absorbed_by_an_opaque_piece_percent": 37, "daylight_through_a_10_nm_film_percent": 36, "width_of_hyperbolic_range_eV": 0.0, "absorption_of_a_small_sphere_in_water_um2_per_um3": {"400 to 700 nm": 16, "700 to 1350 nm": 6.3}, "mean_interband_ε2_from_800_to_2500_nm": 31}, "structure": {"cell": {"a": 4.036, "b": 5.965, "c": 12.034}, "sites": [["Cu", "4g", 0, 0.2781, 0], ["Cu", "4i", 0, 0, 0.1674], ["Cu", "8l", 0, 0.2335, 0.3421], ["Ge", "4j", 0.5, 0, 0.3261], ["As", "2b", 0, 0.5, 0.5]], "relaxed_in": "r²SCAN", "starting_structure": "a calculated one from the Alexandria database"}, "ground_state": {"method": "r²SCAN", "program": "dft", "energy_above_hull_meV_per_atom": 81, "magnetic_order": "none"}, "notes_on_the_results": {"notes": ["The free electrons' plasma energy is 5.91 eV (6.5 along a, 5.2 along b and 6.0 along c). The plasmon is given for light polarised along a, where the crystal conducts best. That polarisation's ε₁ first rises through zero at 1.97 eV, but with an ε₂ of 8.3 that is too damped to count as a plasmon. The lowest zero that is sharp, or has little loss, is the plasmon at 15.06 eV.", "Up to 8 eV, the mean ε₂ of the transitions between bands has a local peak of 20 at 2.8 eV. For light polarised along a, the ε₂ of the transitions between bands is already over 1 at 0.3 eV, the lowest energy that is looked at, so no onset is given. A clear window, in which it stays under 1 just above the plasmon, is looked for only where the plasmon lies under 5 eV.", "At 633 nm, by axis, ε is −0.24 + 8.2i along a, 0.17 + 9.2i along b and −0.34 + 9.4i along c. Depending on the polarisation, it reflects 40% along a, 40% along b and 42% along c, a contrast of 2 points.", "Between 0.5 and 5 eV, a small sphere of it in water absorbs with its most prominent peak at 1.85 eV, where its cross-section for each volume is 24 μm² per μm³ and ε is −3.3 + 7.6i for the polarisation that absorbs most. By 5 eV that cross-section has risen further, to 73. The sphere's plasmon needs ε₁ near −3.5 and a small ε₂.", "From 2.73 eV to 3.06 eV, ε₁ is negative for one polarisation and positive for another. But to count as hyperbolic it has to be larger in size than ε₂ in both, and no such range is 0.05 eV wide. Within that stretch it comes nearest at 2.88 eV, where ε is −0.50 + 21i along a, −3.5 + 19i along b and 3.3 + 18i along c."]}, "run_times": {"this_property": ["r²SCAN single point with independent-particle optics (11 atoms, 432 k-points, 145 bands, k·p interpolation between the k-points): 4.3 min on 4 vCPUs (Intel Xeon)."]}}